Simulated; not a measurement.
{"formula": "Ni3BrCl7", "space_group": "Cm", "property": "magnetic ground state among collinear orders", "method": {"name": "r²SCAN+U+rVV10 (U = 2.4 eV on Ni)", "program": "dft", "known_error": "On oxides and halides with a U in our tests, it told rightly whether a magnet has a net moment or is an antiferromagnet in 158 of 184, missed measured ordered moments by 0.3 μB on average, and gave an order to 10 of 11 that really have none. Its competing phases and elements may have used any of our builds. Put on one zero, their energies agreed within 0.13 meV per atom in nine of ten, but about one magnetic run in fifty ended in another state."}, "notes": ["The moments are spins alone, and a site's is that within a sphere whose radius is about 0.4 of its atom's shortest bond.", "A label such as Ni1 counts that element's sites, in the structure's order.", "The polarisation is averaged over about 0.1 eV."], "caution": "Some of these results are doubtful; see the notes after them.", "structure": {"cell": {"a": 11.868, "b": 6.886, "c": 7.014, "beta": 125.94}, "sites": [["Ni", "2a", 0, 0, 0], ["Ni", "4b", 0.2466, 0.2482, -0.0012], ["Br", "2a", 0.7381, 0, 0.7165], ["Cl", "2a", 0.2459, 0, 0.7797], ["Cl", "2a", 0.2486, 0, 0.2524], ["Cl", "2a", 0.7476, 0, 0.2153], ["Cl", "4b", 0.012, 0.2419, 0.7742], ["Cl", "4b", 0.4813, 0.2584, 0.2202]], "relaxed_in": "r²SCAN+U+rVV10 (U = 2.4 eV on Ni)", "starting_structure": "a calculated one from the Alexandria database"}, "values": {"magnetic_order": "ferromagnetic", "kind_of_order_is_decided_in_this_method": false, "net_moment_μB_per_formula_unit": 4.0, "magnetisation_T": 0.2, "site_moments_μB": {"Ni1": 1.57, "Ni2": 1.3, "Br": 0.06, "Cl1": -0.08, "Cl2": 0.13, "Cl3": -0.07, "Cl4": -0.05, "Cl5": -0.05}, "spin_polarisation_at_fermi_level_percent": 99, "whole_band_gap_of_the_insulating_spin_eV": 2.03, "list_of_orders": [{"order": "parallel spins", "energy_meV_per_magnetic_atom": 0}, {"order": "spins opposed in half of the Ni1–Ni2 pairs at 3.39 Å, half at 3.47 Å and all of the Ni2–Ni2 pairs at 5.96 Å", "energy_meV_per_magnetic_atom": 7.8}, {"order": "spins opposed in all of the Ni1–Ni2 pairs at 3.39 Å, all at 3.47 Å and none of the Ni2–Ni2 pairs at 5.96 Å", "energy_meV_per_magnetic_atom": 8.0}]}, "ground_state": {"method": "r²SCAN+U+rVV10", "program": "dft", "energy_above_hull_meV_per_atom": 184}, "notes_on_the_results": {"notes": ["By their coarse meshes of k-points, the list's energies can be several meV off.", "The magnetic order is undecided, since the lowest states are too close to rank with confidence. One of them has a net moment of 2.1 μB per formula unit, and the values are for another.", "This is the lowest state found from 19 collinear starts. The list's distances and energies, per Ni, are from rougher runs with fewer k-points, on the structure relaxed from parallel spins. With the two compared states relaxed and with the full k-points, the best other state lies 0.6 meV per Ni higher. The list leaves out further states, from +14.3 up.", "The best other state, which lay at +7.8 meV per Ni in the rougher runs, has relaxed into a structure that differs from the ground state's by a strain of up to 3.2% and shifts of up to 0.06 Å. A start with parallel spins that is relaxed from there reaches no clearly lower form.", "The electrons with a U may settle in several states, and this is the lowest that a search found in this cell.", "It is a half-metal, with its gap in the minority spin.", "The crystal comes out as a metal with its U, which suits insulators: a U favours moments, and an order of charges or orbitals that would open a gap can be missed."]}}